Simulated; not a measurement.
{"formula": "K3(SeO4)F", "space_group": "I4/mcm", "property": "Seebeck coefficient against doping and temperature", "of": {"carriers": "holes"}, "method": {"name": "Boltzmann equation at a constant relaxation time, on HSE06's bands with spin–orbit coupling, as our own script fitted them to its levels and r²SCAN's", "program": "The DFT code and BoltzTraP2 26.3.1", "known_error": "In our only tests with gaps over 1 eV in r²SCAN, on three oxides and TiCoSb, whose gaps reach 2.2 eV, it fell short of all 14 measured coefficients, typically by a third."}, "notes": ["BoltzTraP2 interpolated the bands from 108 k-points that symmetry leaves distinct, and misses further points near the edges by about 2 meV.", "Each mass is that of one parabolic band with as many holes and the same conductivity or Seebeck coefficient.", "The values without an axis are for grains of all orientations side by side.", "While one sign of carrier conducts, the coefficient depends on how the relaxation time changes with energy, and not on its length. The second set of values has scattering in proportion to the density of states, which in doped crystals missed measurements by more, nearly always falling short, and sometimes had the wrong sign.", "Doping only moves the Fermi level in the static crystal's bands, which is crude at 10²¹ per cm³. Phonon drag and polarons are left out, and whether the crystal can be so doped or so heated isn't calculated.", "The remaining notes are on the crystal's structure and ground state.", "The gap in r²SCAN is typically 20 to 30% too narrow, by our tests."], "caution": "Some of these results are doubtful; see the notes after them.", "values": {"net_doping_per_cm3": [1e+18, 1e+19, 1e+20, 1e+21], "seebeck_coefficient_microvolt_per_K": {"300 K": [764, 566, 368, 177], "600 K": [821, 622, 424, 225], "900 K": [845, 646, 448, 248]}, "seebeck_coefficient_with_scattering_by_density_of_states_microvolt_per_K": {"300 K": [721, 523, 327, 146], "600 K": [803, 604, 406, 212], "900 K": [833, 635, 437, 238]}, "seebeck_coefficient_by_axis_microvolt_per_K": {"a": {"300 K": [769, 570, 373, 182], "600 K": [826, 627, 429, 230], "900 K": [847, 649, 450, 250]}, "c": {"300 K": [742, 544, 345, 147], "600 K": [791, 593, 394, 195], "900 K": [829, 630, 432, 234]}}, "conductivity_over_relaxation_time_1e18_per_ohm_m_s": {"300 K": [0.0078, 0.078, 0.77, 7.2], "600 K": [0.006, 0.06, 0.6, 5.7], "900 K": [0.0047, 0.047, 0.47, 4.4]}, "conductivity_over_relaxation_time_by_axis_1e18_per_ohm_m_s": {"a": {"300 K": [0.0096, 0.096, 0.95, 9.1], "600 K": [0.0078, 0.078, 0.77, 7.5], "900 K": [0.0061, 0.061, 0.61, 5.9]}, "c": {"300 K": [0.0041, 0.041, 0.41, 3.6], "600 K": [0.0025, 0.025, 0.25, 2.3], "900 K": [0.0018, 0.018, 0.17, 1.6]}}, "fermi_level_below_the_valence_band_top_eV": {"300 K": [-0.17, -0.11, -0.05, 0.02], "600 K": [-0.39, -0.27, -0.15, -0.03], "900 K": [-0.63, -0.46, -0.28, -0.09]}, "conductivity_mass_in_electron_masses": {"300 K": [3.6, 3.6, 3.6, 3.9], "600 K": [4.7, 4.7, 4.7, 4.9], "900 K": [6.0, 6.0, 6.1, 6.3]}, "seebeck_mass_in_electron_masses": {"300 K": [8.1, 8.1, 8.1, 7.8], "600 K": [6.3, 6.3, 6.3, 6.0], "900 K": [5.1, 5.1, 5.0, 4.8]}, "highest_power_factor_over_relaxation_time_1e10_W_per_m_K2_s": {"300 K": 23, "600 K": 29, "900 K": 27}, "doping_at_that_power_factor_per_cm3": {"300 K": 1e+21, "600 K": 1e+21, "900 K": 1e+21}, "seebeck_coefficient_at_that_power_factor_microvolt_per_K": {"300 K": 177, "600 K": 225, "900 K": 248}, "gap_of_these_bands_eV": 6.21}, "structure": {"cell": {"a": 7.282, "c": 11.429}, "sites": [["K", "4a", 0, 0, 0.25], ["K", "8h", 0.1875, 0.6875, 0], ["Se", "4b", 0, 0.5, 0.25], ["O", "16l", 0.1286, 0.6286, 0.3356], ["F", "4c", 0, 0, 0]], "relaxed_in": "r²SCAN", "starting_structure": "a calculated one from the Materials Project"}, "ground_state": {"method": "r²SCAN", "program": "dft", "energy_above_hull_meV_per_atom": 0, "magnetic_order": "none"}, "notes_on_the_results": {"notes": ["The bands are r²SCAN's, corrected by a fit to HSE06's own levels at 47 k-points. Near the edges the fit misses a point that is left out of it by about 8 meV, on average.", "The bands have a gap of 6.21 eV, against a gap of 4.96 eV in r²SCAN with spin–orbit coupling.", "Within 0.3 eV of their top, the valence bands have maxima at the zone-boundary point k = (0.5, 0.5, 0) (2 valleys), at the zone-boundary point k = (0, 0, 1) (one valley, 0.04 eV lower), at the zone-boundary point k = (0, 0, 1) (one valley, 0.22 eV lower) and at the zone-boundary point k = (0.5, 0.5, 0) (2 valleys, 0.23 eV lower). Here k is in the reciprocal axes of the conventional cell. Valleys with a barrier of under 15 meV between them count as one.", "The highest power factor is sought among the dopings of 10¹⁷ to 10²¹ per cm³ that give the coefficient the carriers' own sign, and leave the Fermi level within 0.5 eV of the gap. At 300, 600 and 900 K it is still rising at one of those limits."]}, "run_times": {"this_property": ["r²SCAN+SOC single point with band energies, 6 runs (18 atoms, 32 k-points): from 8 s (bands at 6 k-points) to 35 s (bands at 56 k-points) on 16 vCPUs, summing to 1.9 min.", "Gaussian-process model of a hybrid's correction to the bands, 4 runs: 1 to 2 s each on 4 vCPUs (Intel Xeon), summing to 6 s.", "HSE06+SOC single point with band energies, 4 runs (18 atoms, 16 k-points, light settings): from 65 s (bands at 9 k-points) to 91 s (bands at 12 k-points) on 16 vCPUs, summing to 5.4 min.", "BoltzTraP2, band interpolation and Boltzmann transport (18 atoms, 14 bands, 108 irreducible k-points): 6 s on 4 vCPUs (Intel Xeon).", "BoltzTraP2, band interpolation and search for valleys (18 atoms, 14 bands, 108 irreducible k-points): 3 s on 4 vCPUs (Intel Xeon).", "Together these used 2.0 vCPU-hours."]}}